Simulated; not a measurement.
{"series": "Zr(MeCp)* → Zr(cyclo[C(CH2)CHCHCHCH])* + H* (MeCp is methylcyclopentadienyl, C6H7), on the clean faces of conductors", "what_changes": "the face", "about": "These values are gathered from the members' own records, and the series may have further members that aren't given here. A pair of members is compared in the methods that have both. The methods disagree on it if two put it in opposite orders, each by more than any stated margin, and it's otherwise too close to tell if one is within that margin. Signs are counted likewise. A percentage is null where the mean size is within the margin. Agreement between methods doesn't show that they're right.", "quantities": [{"quantity": "the reaction's energy, in eV", "methods_and_checks": ["Plane-wave PAW DFT. rev-vdW-DF2 made the structures and vibrations, from starts that learned potentials proposed, and r²SCAN+rVV10, optB88-vdW and RPBE are single points on those structures. optB88-vdW is close kin to rev-vdW-DF2, so their agreement shows little, and RPBE has no dispersion, so it binds large fragments too weakly. A star marks what is adsorbed. Each fragment is alone in its cell on a clean face, where a film that grows is crowded and rough. Energies are electronic, with no zero-point energy unless they say so. Against 9 binding energies of H, O and small molecules on Ru, Rh and Ir, derived from measurements, the mean absolute error was 0.33 eV (29% of the mean size) in rev-vdW-DF2, 0.49 (43%) in r²SCAN+rVV10, 0.33 (29%) in optB88-vdW and 0.29 (25%) in RPBE. In rev-vdW-DF2, all of them were too strong. RPBE's error is mostly that of NH₃ and two alkanes, which it binds too weakly or not at all. In rev-vdW-DF2, 7 differences between them of over 0.2 eV (0.61 on average) were 25% off, and 100% had the right sign. So rev-vdW-DF2 missed our pass mark (0.2 eV and 25%, with differences under 50% off and 85% right in sign). Trends between faces are barely tested. No measured case had a halogen, a precursor or a large ligand, or was on Mo or a compound. In all 26 whole reactions that were checked against tabulated enthalpies (of metal halides, carbonyls and RuO₄), all four methods put the way from the gaseous precursor to the film too far uphill, by a mean 1.6 to 1.9 eV a molecule (47% to 57% of the mean size). Their spread doesn't show this error, and how it's shared among the steps is unknown."], "members": [{"member": "D0₂₃-ZrAl₃(110)", "rev-vdW-DF2": 0.27, "r²SCAN+rVV10": 0.26, "optB88-vdW": 0.31, "RPBE": 0.44}, {"member": "ZrSi₂(021)", "rev-vdW-DF2": -0.11, "r²SCAN+rVV10": -0.2, "optB88-vdW": -0.06, "RPBE": 0.04}], "agreement": {"margin": 0.05, "all methods but RPBE": {"on_each_member's_sign": {"agree": 2, "disagree": 0}, "on_each_pair's_order": {"agree": 1, "disagree": 0}}, "all methods": {"on_each_member's_sign": {"agree": 1, "disagree": 0, "too_close_to_tell": 1}, "on_each_pair's_order": {"agree": 1, "disagree": 0}}, "r²SCAN+rVV10 against rev-vdW-DF2": {"on_each_member's_sign": {"agree": 2, "disagree": 0}, "on_each_pair's_order": {"agree": 1, "disagree": 0}, "mean_difference": -0.05, "mean_absolute_difference_as_percent_of_the_mean_size": 26.3, "mean_absolute_difference_in_changes_between_members_as_percent_of_their_mean_size": 21.1}, "optB88-vdW against rev-vdW-DF2": {"on_each_member's_sign": {"agree": 2, "disagree": 0}, "on_each_pair's_order": {"agree": 1, "disagree": 0}, "mean_difference": 0.045, "mean_absolute_difference_as_percent_of_the_mean_size": 23.7, "mean_absolute_difference_in_changes_between_members_as_percent_of_their_mean_size": 2.6}, "RPBE against rev-vdW-DF2": {"on_each_member's_sign": {"agree": 1, "disagree": 0, "too_close_to_tell": 1}, "on_each_pair's_order": {"agree": 1, "disagree": 0}, "mean_difference": 0.16, "mean_absolute_difference_as_percent_of_the_mean_size": 84.2, "mean_absolute_difference_in_changes_between_members_as_percent_of_their_mean_size": 5.3}}}, {"quantity": "the barrier, as the rise from the reactants to the highest of them, the top and the products, in eV", "methods_and_checks": ["Plane-wave PAW DFT. rev-vdW-DF2 made the structures and vibrations, from starts that learned potentials proposed, and r²SCAN+rVV10, optB88-vdW and RPBE are single points on those structures. optB88-vdW is close kin to rev-vdW-DF2, so their agreement shows little, and RPBE has no dispersion, so it binds large fragments too weakly. A star marks what is adsorbed. Each fragment is alone in its cell on a clean face, where a film that grows is crowded and rough. Energies are electronic, with no zero-point energy unless they say so. Against 15 barriers of small molecules on Ru, Rh, Ir and NiAl, derived from measurements (three are those of functionals that match molecular beams, one of them RPBE), the mean absolute error was 0.41 eV (46% of the mean size) in rev-vdW-DF2, 0.50 (55%) in r²SCAN+rVV10, 0.35 (39%) in optB88-vdW and 0.16 (18%) in RPBE. On average rev-vdW-DF2 put the 7 from the gas 0.56 eV (77%) too low, the 5 splittings on the surface 0.29 eV (31%) too low and the 3 recombinations 0.28 eV (22%) too high. In rev-vdW-DF2, 29 differences between them of over 0.2 eV (0.87 on average) were 58% off, and 86% had the right sign. So rev-vdW-DF2 missed our pass mark (0.2 eV and 25%, with differences under 50% off and 85% right in sign). RPBE met it. Trends between faces are barely tested. No measured case had a halogen, a precursor or a large ligand, or was on Mo or a silicide. In all 26 whole reactions that were checked against tabulated enthalpies (of metal halides, carbonyls and RuO₄), all four methods put the way from the gaseous precursor to the film too far uphill, by a mean 1.6 to 1.9 eV a molecule (47% to 57% of the mean size). Their spread doesn't show this error, and how it's shared among the steps is unknown."], "members": [{"member": "D0₂₃-ZrAl₃(110)", "rev-vdW-DF2": 0.93, "r²SCAN+rVV10": 1.0, "optB88-vdW": 1.0, "RPBE": 1.11}, {"member": "ZrSi₂(021)", "rev-vdW-DF2": 1.21, "r²SCAN+rVV10": 1.31, "optB88-vdW": 1.27, "RPBE": 1.4}], "agreement": {"margin": 0.05, "all methods but RPBE": {"on_each_member's_sign": {"agree": 2, "disagree": 0}, "on_each_pair's_order": {"agree": 1, "disagree": 0}}, "all methods": {"on_each_member's_sign": {"agree": 2, "disagree": 0}, "on_each_pair's_order": {"agree": 1, "disagree": 0}}, "r²SCAN+rVV10 against rev-vdW-DF2": {"on_each_member's_sign": {"agree": 2, "disagree": 0}, "on_each_pair's_order": {"agree": 1, "disagree": 0}, "mean_difference": 0.085, "mean_absolute_difference_as_percent_of_the_mean_size": 7.9, "mean_absolute_difference_in_changes_between_members_as_percent_of_their_mean_size": 10.7}, "optB88-vdW against rev-vdW-DF2": {"on_each_member's_sign": {"agree": 2, "disagree": 0}, "on_each_pair's_order": {"agree": 1, "disagree": 0}, "mean_difference": 0.065, "mean_absolute_difference_as_percent_of_the_mean_size": 6.1, "mean_absolute_difference_in_changes_between_members_as_percent_of_their_mean_size": 3.6}, "RPBE against rev-vdW-DF2": {"on_each_member's_sign": {"agree": 2, "disagree": 0}, "on_each_pair's_order": {"agree": 1, "disagree": 0}, "mean_difference": 0.185, "mean_absolute_difference_as_percent_of_the_mean_size": 17.3, "mean_absolute_difference_in_changes_between_members_as_percent_of_their_mean_size": 3.6}}}]}